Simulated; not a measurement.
{"formula": "Ag2ZnZr2F14", "space_group": "C2/m", "property": "surface energy and band edges", "of": {"face": "(1 1 2)", "terminations": ["F, with F at 0.25 Å and F at 0.42 Å beneath it as cut", "F, with F at 0.17 Å and F at 0.57 Å beneath it as cut"]}, "method": {"name": "r²SCAN on a slab", "program": "dft"}, "notes": ["The cut breaks 3.8 Zr–F (2.10 Å) and 2.5 Zn–F (2.01 Å) bonds per nm², besides 5.0 Ag–F (2.67 to 2.77 Å) contacts, for the two new faces together.", "The slab's two sides differ, so its energy and stress are their means, and any pair of numbers is in the order of the terminations.", "The slab is bare and stoichiometric. A learned potential (PET-OMat) chose its cut.", "The remaining notes are on the crystal's structure and ground state.", "A crystal with this formula and space group has been made, but this one began from another, predicted structure, and needn't have the same arrangement of atoms.", "r²SCAN can choose the wrong magnetic order, or give one to a crystal that really has none."], "caution": "Some of these results are doubtful; see the notes after them.", "values": {"mean_surface_energy_J_per_m2": null, "ionisation_energy_eV": null, "electron_affinity_eV": null}, "structure": {"cell": {"a": 9.022, "b": 6.643, "c": 9.157, "beta": 91}, "sites": [["Ag", "4i", 0.1915, 0, 0.3881], ["Zn", "2a", 0, 0, 0], ["Zr", "4i", 0.392, 0, 0.7947], ["F", "2b", 0, 0.5, 0], ["F", "2c", 0, 0, 0.5], ["F", "4i", 0.1926, 0, 0.8866], ["F", "4i", 0.4011, 0, 0.2872], ["F", "8j", 0.0846, 0.202, 0.1428], ["F", "8j", 0.1835, 0.32, 0.3796]], "relaxed_in": "r²SCAN", "starting_structure": "a calculated one from the Alexandria database", "slab": {"atoms": 114, "thickness_A": 20.8, "surface_cell": {"a": 5.6, "b": 14.31, "gamma": 98.6}}}, "ground_state": {"method": "r²SCAN", "program": "dft", "energy_above_hull_meV_per_atom": 7, "magnetic_order": "antiferromagnetic"}, "notes_on_the_results": {"notes": ["As cut, the slab has an electric field inside, from a polar cut or from charge that passes between its sides, and it wasn't relaxed. Another termination of this face needn't have one. Such a field tilts a slab's levels, and makes its energy depend on its thickness. So its figures are unreliable, and none is given as a value.", "The remaining notes are on the crystal's structure and ground state.", "Without a U, the gap in r²SCAN of a compound with moments on an open d shell can be several times too narrow."], "on_the_method": {"known_error": "None applies, since it gives no value."}}, "run_times": {"this_property": ["The learned potential PET-OMat, first guess at the structure, which DFT may not use (38 atoms): 12 s on 4 vCPUs (AMD EPYC).", "The learned potential PET-OMat, screening and relaxations of candidate slabs, 6 runs: from 14 s (at most 96 atoms) to 17 min (at most 200 atoms, 9 faces) on 16 vCPUs (AMD EPYC), summing to 36 min.", "r²SCAN relaxation in a fixed cell, 9 runs (spin-polarised, cell with vacuum): from 81 s (76 atoms, 6 k-points, 7 steps) to 33 min (190 atoms, 6 k-points, 12 steps) on 16 vCPUs, summing to 69 min.", "r²SCAN relaxation in a fixed cell (114 atoms, 28 k-points, spin-polarised, cell with vacuum, 6 steps): 9.5 min on 32 vCPUs (Intel Xeon).", "r²SCAN single point, 24 runs (spin-polarised): from 18 s (38 atoms, 24 k-points) to 23 min (114 atoms, 40 k-points, cell with vacuum) on 16 vCPUs, summing to 1.9 h.", "r²SCAN single point, 2 runs (114 atoms, 50 k-points, spin-polarised, cell with vacuum): 7.2 to 12 min each on 32 vCPUs.", "r²SCAN single point with band energies, 4 runs (spin-polarised): from 13 s (38 atoms, 16 k-points, bands at 1 k-point) to 13 min (190 atoms, 9 k-points, bands at 14 k-points, cell with vacuum) on 16 vCPUs (AMD EPYC), summing to 32 min.", "HSE06 single point with band energies (38 atoms, 16 k-points, bands at 3 k-points, spin-polarised): 3.3 min on 32 vCPUs (Intel Xeon).", "HSE06 single point (114 atoms, 4 k-points, spin-polarised, cell with vacuum): 12 min on 16 vCPUs (AMD EPYC).", "HSE06 single point, 2 runs (76 atoms, 8 k-points, spin-polarised, cell with vacuum): 18 min each on 32 vCPUs (Intel Xeon).", "Together these used 106 vCPU-hours.", "These runs were for 7 cuts of its faces together."]}}